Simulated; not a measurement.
{"material": "amorphous SiO₂/largely crystalline HfO₂ with an oxide layer of 50% La and 50% Lu", "family": "dipole layers between amorphous silica and largely crystalline hafnia", "design": {"dopant": "La", "codopant": "Lu", "share": 50}, "added_cations_1e14_per_cm2": {"La": 3.63, "Lu": 3.63}, "method": "Learned potentials made this structure. NEP89 quenched the two films, and PET-MAD relaxed them, and then, with every mass set to 25 u, melted the middle of the stack at 5000 K, held it at 3200 K for 4.5 ps, cooled it to 1400 K in 9 ps and then to 100 K, and relaxed it. r²SCAN at 500 eV (PAW, Γ point, dipole correction) then relaxed it for up to 12 steps, towards 0.12 eV/Å. Atoms tagged 0 stayed where the potentials put them, and those tagged 2 moved as one body. The undoped stacks' and crystalline oxides' values were calculated beforehand in the DFT code, with the same PAW files. A threshold shift is the vacuum step of a blank, which is the same stack with a layer of HfO₂, less this stack's.", "check_against_measurements": "This method missed its check: for six elements, differences between mean shifts were 0.32 V off, where 0.25 was allowed and predicting no change gives 0.44. That supports a large change's direction, and not its size. The other quantities are unchecked. No measured shift was compared for Lu.", "limits": "There is no silicon channel, gate metal or fixed charge, and the layer was put at the interface by hand. The potentials have no explicit long-range electrostatics. PET-MAD's energies favour large dipoles more than r²SCAN's do, so it probably exaggerates differences between layers. The slab's free faces can set its gap. The melt's height is fixed by an assumed volume for each oxide, which the added thickness mostly repeats.", "note": "This is one small glass. Its step scatters from glass to glass by 0.6 to 1.2 V, depending on the layer, so only the mean of many is a prediction. A state's shares are as the DFT code divides it among the atoms, and another division would give other shares.", "zero_of_the_shifts": "The blank only adds HfO₂ to HfO₂, which should shift nothing, yet its vacuum step lies 0.26 ± 0.05 V from that of the stack with no layer, for an unknown cause. So the zero of these shifts is unsure by about that much, and those from the blank were mostly more negative than the measured ones.", "threshold_shift_of_all_cells_V": {"mean": -0.413, "standard_error": 0.068, "cells": 128, "mean_from_the_stack_with_no_layer": -0.148}, "r2SCAN": {"vacuum_step_hafnia_less_silica_eV": -1.139, "slab_gap_eV": 4.326, "highest_filled_state_shares": {"O": 0.96, "Si": 0.0, "Hf": 0.04, "La": 0.0, "Lu": 0.0}, "lowest_empty_state_shares": {"O": 0.37, "Si": 0.01, "Hf": 0.21, "La": 0.4, "Lu": 0.02}, "threshold_shift_V": -0.652, "largest_force_left_eV_per_angstrom": 0.114, "dopants": {"La": {"effective_coordination_number": 5.38, "oxygen_bond_angstrom": 2.422, "share_of_its_oxygens_on_Si": 0.35, "share_of_its_oxygens_on_Hf": 0.5}, "Lu": {"effective_coordination_number": 4.88, "oxygen_bond_angstrom": 2.2, "share_of_its_oxygens_on_Si": 0.47, "share_of_its_oxygens_on_Hf": 0.47}}, "Si_O_Si_bridges": 44, "oxygens_on_one_Si": 9, "O_O_bonds": 0}, "structure_from_the_learned_potentials": {"cell_angstrom": [10.5, 10.5, 29.0], "elements": "O O Si O Si O Si O O O O Si O Si O O Si O O O O O O Si O O O O Si O O O Si Si Si O O Si O O Si O Si O O Si Si O O Si O Si Si O Si Si O O O O O O O O O O O Si O O Si Si Hf O O Hf O Hf Hf O O O O O O Hf O Hf O O O O O Hf Hf O Hf Hf O O Hf Hf O O Hf Hf Hf O O Hf O Hf O O O O O O Hf Hf O O O Hf O Hf O O O O O O O O O O O O Hf O O O Hf Hf O La O O Lu La Lu O La O Lu O O La O O O Lu O O", "tags": "11100011000100101010111111001111011110100100110001010000101110011011010122222211221222221121222212211121121121211122221212121121112111112112112111111111111111111111", "positions_angstrom": [[7.906, 3.108, 10.158], [3.192, 5.695, 9.657], [8.05, 6.721, 10.987], [10.055, 2.446, 8.824], [4.059, 4.326, 5.874], [10.076, 6.903, 7.666], [2.259, 6.658, 10.514], [10.458, 9.902, 11.948], [9.13, 8.247, 5.788], [6.52, 6.773, 7.629], [8.006, 0.011, 5.72], [4.903, 9.338, 13.694], [5.602, 4.932, 5.809], [1.937, 6.441, 5.567], [1.126, 7.363, 9.613], [5.473, 0.71, 6.457], [4.704, 7.925, 10.991], [7.048, 4.171, 7.861], [7.302, 5.498, 10.241], [9.766, 10.467, 7.573], [8.864, 0.307, 9.982], [5.394, 8.066, 9.568], [5.097, 9.043, 12.054], [2.926, 1.506, 9.346], [5.23, 4.0, 9.552], [6.475, 2.645, 14.759], [3.003, 5.303, 5.028], [2.064, 6.485, 7.192], [9.298, 0.449, 11.556], [4.841, 6.427, 11.627], [2.784, 3.123, 9.5], [3.051, 8.066, 10.92], [3.913, 1.186, 6.301], [5.799, 6.4, 12.936], [6.857, 4.146, 9.471], [4.916, 0.539, 13.281], [1.601, 5.966, 11.806], [9.46, 9.825, 6.083], [7.959, 7.862, 9.817], [7.665, 1.368, 7.914], [1.809, 9.397, 5.824], [7.236, 6.939, 12.388], [6.841, 5.403, 6.806], [6.835, 9.361, 7.833], [5.262, 7.49, 13.994], [9.56, 3.001, 10.317], [6.793, 7.977, 8.688], [0.389, 10.054, 5.299], [3.007, 0.001, 5.591], [4.158, 1.445, 12.144], [3.948, 2.685, 5.582], [3.729, 4.322, 8.974], [1.074, 7.456, 8.027], [0.328, 6.162, 5.262], [9.141, 1.09, 8.589], [9.542, 6.713, 6.14], [2.615, 1.191, 12.637], [3.537, 4.511, 7.355], [4.107, 1.095, 10.519], [3.963, 3.414, 14.862], [9.554, 6.576, 11.518], [3.166, 1.264, 7.746], [1.465, 8.93, 7.387], [10.329, 4.365, 10.659], [3.417, 9.249, 14.41], [2.218, 7.992, 5.062], [6.245, 4.232, 17.677], [5.303, 3.44, 13.933], [8.254, 5.712, 6.026], [1.681, 0.614, 9.761], [6.946, 0.243, 6.963], [0.051, 5.361, 11.934], [9.905, 8.88, 23.534], [2.901, 2.383, 21.965], [8.15, 4.787, 23.961], [8.154, 0.972, 22.446], [9.9, 2.385, 21.962], [4.652, 0.972, 22.449], [4.681, 5.577, 18.207], [8.451, 1.129, 20.261], [2.902, 7.63, 21.949], [1.153, 10.024, 23.966], [10.099, 6.512, 18.36], [8.156, 10.029, 23.967], [9.904, 5.103, 22.146], [6.404, 8.881, 23.538], [6.402, 10.357, 22.157], [1.155, 6.218, 22.429], [8.598, 8.905, 15.395], [1.039, 3.741, 19.909], [4.65, 10.028, 23.972], [1.12, 1.195, 20.296], [9.908, 7.631, 21.946], [2.904, 3.636, 23.547], [6.403, 3.639, 23.542], [8.151, 2.343, 23.918], [2.749, 2.465, 19.796], [9.902, 3.637, 23.544], [9.905, 10.357, 22.15], [9.751, 9.175, 18.143], [4.768, 0.139, 18.604], [8.154, 5.487, 18.316], [4.654, 2.341, 23.922], [8.448, 6.144, 16.475], [6.436, 8.007, 19.884], [1.153, 0.972, 22.444], [9.949, 2.418, 19.879], [1.196, 6.542, 20.351], [1.153, 7.582, 23.905], [9.93, 7.9, 19.865], [1.154, 4.781, 23.962], [1.347, 5.274, 18.659], [1.351, 6.932, 15.525], [8.209, 6.445, 20.198], [6.403, 5.104, 22.141], [8.156, 7.588, 23.9], [6.398, 2.383, 21.962], [2.905, 5.101, 22.148], [2.984, 7.976, 19.864], [8.154, 6.221, 22.427], [3.313, 4.156, 18.74], [4.655, 4.785, 23.963], [2.532, 1.376, 18.114], [2.903, 8.879, 23.537], [10.088, 1.271, 18.143], [8.14, 0.103, 18.559], [1.149, 2.338, 23.919], [4.634, 6.49, 20.134], [6.484, 1.363, 18.58], [3.201, 9.296, 18.134], [6.405, 7.634, 21.948], [4.739, 9.088, 20.111], [0.906, 4.511, 16.892], [4.73, 1.1, 16.722], [8.158, 9.044, 20.046], [7.973, 1.263, 16.493], [4.657, 7.588, 23.9], [8.11, 0.348, 12.606], [6.247, 2.346, 16.834], [2.903, 10.356, 22.153], [2.741, 6.718, 18.262], [4.325, 1.261, 20.206], [4.654, 6.22, 22.427], [1.168, 10.358, 18.272], [1.103, 2.48, 15.137], [2.858, 1.091, 15.176], [6.44, 9.352, 18.131], [10.495, 4.78, 13.408], [1.879, 10.05, 11.458], [1.91, 4.793, 14.744], [2.918, 8.078, 16.218], [6.003, 9.608, 14.884], [9.854, 2.921, 16.306], [9.035, 3.724, 18.58], [7.74, 0.146, 14.583], [1.259, 9.639, 16.41], [9.887, 2.002, 11.54], [6.657, 7.629, 16.012], [5.856, 4.965, 13.654], [6.465, 6.711, 18.318], [4.842, 2.898, 12.444], [10.102, 7.847, 16.369], [4.499, 6.528, 16.48], [1.199, 9.022, 19.828]]}, "structure_after_r2SCAN": {"cell_angstrom": [10.5, 10.5, 29.0], "elements": "O O Si O Si O Si O O O O Si O Si O O Si O O O O O O Si O O O O Si O O O Si Si Si O O Si O O Si O Si O O Si Si O O Si O Si Si O Si Si O O O O O O O O O O O Si O O Si Si Hf O O Hf O Hf Hf O O O O O O Hf O Hf O O O O O Hf Hf O Hf Hf O O Hf Hf O O Hf Hf Hf O O Hf O Hf O O O O O O Hf Hf O O O Hf O Hf O O O O O O O O O O O O Hf O O O Hf Hf O La O O Lu La Lu O La O Lu O O La O O O Lu O O", "tags": "11100011000100101010111111001111011110100100110001010000101110011011010122222211221222221121222212211121121121211122221212121121112111112112112111111111111111111111", "positions_angstrom": [[7.899, 3.163, 10.148], [3.103, 5.688, 9.662], [8.046, 6.808, 10.97], [10.055, 2.446, 8.824], [4.059, 4.326, 5.874], [10.076, 6.903, 7.666], [2.178, 6.661, 10.509], [10.58, 10.092, 12.094], [9.13, 8.247, 5.788], [6.52, 6.773, 7.629], [8.006, 0.011, 5.72], [4.863, 9.53, 13.406], [5.602, 4.932, 5.809], [1.937, 6.441, 5.567], [1.036, 7.321, 9.612], [5.473, 0.71, 6.457], [4.61, 7.998, 10.825], [7.048, 4.171, 7.861], [7.289, 5.552, 10.288], [9.766, 10.467, 7.573], [8.967, 0.328, 10.013], [5.329, 8.075, 9.427], [5.017, 9.223, 11.765], [3.078, 1.509, 9.362], [5.215, 4.114, 9.541], [6.682, 2.935, 14.542], [3.003, 5.303, 5.028], [2.064, 6.485, 7.192], [9.386, 0.543, 11.588], [4.84, 6.503, 11.461], [2.782, 3.119, 9.492], [2.971, 8.066, 10.886], [3.913, 1.186, 6.301], [5.767, 6.618, 12.762], [6.842, 4.204, 9.475], [5.256, 0.705, 13.03], [1.552, 5.989, 11.844], [9.46, 9.825, 6.083], [7.978, 7.907, 9.778], [7.665, 1.368, 7.914], [1.809, 9.397, 5.824], [7.189, 7.241, 12.297], [6.841, 5.403, 6.806], [6.835, 9.361, 7.833], [5.07, 7.717, 13.714], [9.551, 3.057, 10.288], [6.793, 7.977, 8.688], [0.389, 10.054, 5.299], [3.007, 0.001, 5.591], [4.475, 1.679, 11.934], [3.948, 2.685, 5.582], [3.697, 4.34, 8.972], [1.074, 7.456, 8.027], [0.328, 6.162, 5.262], [9.141, 1.09, 8.589], [9.542, 6.713, 6.14], [2.948, 1.538, 12.481], [3.537, 4.511, 7.355], [4.456, 1.331, 10.332], [4.127, 3.71, 14.598], [9.508, 6.63, 11.588], [3.166, 1.264, 7.746], [1.465, 8.93, 7.387], [10.287, 4.447, 10.638], [3.266, 9.589, 13.825], [2.218, 7.992, 5.062], [6.424, 4.69, 17.4], [5.495, 3.713, 13.74], [8.254, 5.712, 6.026], [1.999, 0.51, 9.946], [6.946, 0.243, 6.963], [-0.015, 5.389, 11.951], [10.073, 9.351, 23.153], [3.069, 2.854, 21.584], [8.318, 5.258, 23.579], [8.322, 1.443, 22.064], [10.067, 2.856, 21.581], [4.82, 1.443, 22.067], [4.835, 5.982, 17.891], [8.645, 1.56, 19.883], [3.07, 8.101, 21.567], [1.321, 10.495, 23.585], [10.257, 6.959, 17.97], [8.324, 10.5, 23.585], [10.071, 5.574, 21.765], [6.572, 9.352, 23.157], [6.57, 10.828, 21.775], [1.323, 6.689, 22.047], [8.487, 9.309, 15.209], [1.192, 4.179, 19.518], [4.818, 10.499, 23.59], [1.289, 1.632, 19.908], [10.076, 8.102, 21.565], [3.072, 4.107, 23.165], [6.57, 4.11, 23.16], [8.319, 2.814, 23.536], [2.901, 2.889, 19.421], [10.069, 4.108, 23.163], [10.072, 10.828, 21.769], [9.923, 9.609, 17.784], [4.928, 0.541, 18.281], [8.322, 5.898, 17.962], [4.822, 2.812, 23.541], [8.656, 6.436, 16.092], [6.605, 8.451, 19.499], [1.321, 1.442, 22.063], [10.113, 2.851, 19.459], [1.353, 6.98, 19.97], [1.321, 8.053, 23.523], [10.094, 8.332, 19.493], [1.321, 5.252, 23.581], [1.486, 5.712, 18.278], [1.491, 7.326, 15.166], [8.381, 6.874, 19.825], [6.571, 5.575, 21.759], [8.324, 8.059, 23.518], [6.566, 2.854, 21.58], [3.073, 5.572, 21.767], [3.143, 8.412, 19.488], [8.322, 6.692, 22.045], [3.474, 4.568, 18.37], [4.822, 5.256, 23.581], [2.734, 1.768, 17.737], [3.071, 9.35, 23.155], [10.28, 1.703, 17.752], [8.314, 0.515, 18.198], [1.317, 2.809, 23.538], [4.801, 6.935, 19.77], [6.635, 1.795, 18.355], [3.385, 9.699, 17.739], [6.573, 8.105, 21.566], [4.886, 9.518, 19.772], [1.028, 4.907, 16.536], [4.982, 1.53, 16.406], [8.338, 9.462, 19.694], [8.112, 1.638, 16.248], [4.824, 8.058, 23.518], [8.145, 0.475, 12.577], [6.462, 2.783, 16.678], [3.071, 10.826, 21.771], [2.891, 7.146, 17.892], [4.476, 1.705, 19.848], [4.821, 6.691, 22.046], [1.311, 10.79, 17.918], [1.326, 2.859, 14.877], [3.016, 1.454, 15.006], [6.599, 9.808, 17.829], [10.41, 4.831, 13.438], [2.065, 10.137, 11.795], [2.116, 5.155, 14.494], [3.083, 8.435, 15.85], [5.712, 9.726, 14.816], [9.918, 3.413, 15.726], [9.146, 4.114, 18.155], [7.366, 0.55, 14.429], [1.419, 10.013, 16.058], [9.913, 2.113, 11.542], [6.794, 7.77, 15.566], [6.017, 5.259, 13.56], [6.636, 7.156, 17.914], [5.191, 3.119, 12.249], [10.214, 8.336, 15.98], [4.581, 6.779, 16.116], [1.368, 9.46, 19.461]]}, "run_times": ["melt and quench of 2 cells with the learned potential PET-MAD, 64 runs (164 atoms): 2,017 to 5,329 s each on 4 vCPUs (AMD EPYC, Intel Xeon).", "r²SCAN relaxation, 128 runs (164 atoms): 129 to 757 s each on 16 vCPUs (AMD EPYC, Intel Xeon).", "HSE06 single point, 4 runs (164 atoms): 446 to 732 s each on 16 vCPUs (AMD EPYC, Intel Xeon)."]}